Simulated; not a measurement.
{"formula": "NaMgH3", "space_group": "Pnma", "property": "relaxed structure and formation energy", "method": {"name": "r²SCAN", "program": "dft", "known_error": "On compounds other than oxides and halides in our tests, it missed measured formation enthalpies by 0.06 eV per atom and volumes by 1.6% on average. Its competing phases and elements may have used one too. Put on one zero, their energies agreed within 0.13 meV per atom in nine of ten, but about one magnetic run in fifty ended in another state."}, "notes": ["The hull is built from a list of measured and predicted phases of these elements, in the same method. Most of those were relaxed by a learned potential and then loosely by DFT, which in a few left the potential's cell as it was.", "The formation energy leaves out zero-point energy, which matters with so much hydrogen.", "A label such as H1 counts that element's sites, in the structure's order.", "The formation energy is relative to bcc Na, hcp Mg and H₂ molecules.", "The gap in r²SCAN is typically 20 to 30% too narrow, by our tests."], "structure": {"cell": {"a": 5.415, "b": 7.604, "c": 5.333}, "sites": [["Na", "4c", 0.0317, 0.25, 0.5061], ["Mg", "4a", 0, 0, 0], ["H", "4c", -0.0245, 0.25, 0.08], ["H", "8d", 0.2075, 0.5418, 0.2938]], "relaxed_in": "r²SCAN", "before_relaxation": {"source": "a measured one from the Crystallography Open Database", "space_group": "Pnma", "cell": {"a": 5.463, "b": 7.703, "c": 5.411}, "sites": [["Na", "4c", 0.0209, 0.25, 0.494], ["Mg", "4a", 0, 0, 0], ["H", "4c", 0.003, 0.25, 0.093], ["H", "8d", 0.196, 0.565, 0.239]]}}, "values": {"formation_energy_eV_per_atom": -0.299, "energy_above_hull_meV_per_atom": 0, "cohesive_energy_eV_per_atom": 2.26, "band_gap_eV": 4.14, "gap_is_direct": true, "least_direct_gap_eV": 4.14, "density_g_per_cm3": 1.52, "volume_Å3_per_atom": 10.98, "magnetic_order": "none", "dimensions_of_bonding": 3, "is_polar": false, "nearest_neighbours_Å": {"Mg–H": 1.95, "Na–H": 2.29}, "neighbours": {"Na": "8 H at 2.29 to 2.67 Å", "Mg": "6 H at 1.95 Å [MgH₆ octahedron]", "H1": "2 Mg at 1.95 Å (154° apart) and 2 Na at 2.29 and 2.45 Å", "H2": "2 Mg at 1.95 Å (153° apart) and 3 Na (1 at 2.31, 1 at 2.62 and 1 at 2.67 Å)"}, "shortest_distances_of_other_pairs_Å": {"Na–Mg": 3.17, "Na–Na": 3.76, "Mg–Mg": 3.8}, "lowest_mixture_of_other_formulas": [{"formula": "Na2Mg3H8", "space_group": "C2/m", "share_of_atoms": 0.867, "formation_energy_eV_per_atom": -0.282, "structure_is_from": "Alexandria"}, {"formula": "NaH", "space_group": "Fm-3m", "share_of_atoms": 0.133, "formation_energy_eV_per_atom": -0.288, "structure_is_from": "the Materials Project"}], "energy_above_that_mixture_meV_per_atom": -16}, "measured": ["Measured at an unlisted temperature: a = 5.463 Å, b = 7.703 Å and c = 5.411 Å (Bouamrane et al., Materials Research Bulletin 35, 545, 2000; COD 1525701). The relaxed volume is 3.6% smaller. In the measured cell, the relaxed fractional coordinates put every atom but H within 0.09 Å of its measured place, and every H within 0.36 Å. A measured place of H is often rough, above all where it was found with X-rays, which hardly see H and put it too near the atom that it is bonded to.", "Measured: formation enthalpy -145 kJ/mol, or -0.301 eV per atom (from hydrogen's equilibrium pressures).", "Measured: formation enthalpy -145 kJ/mol (from hydrogen's equilibrium pressures).", "Measured: volume 11.39 Å³/atom (diffraction).", "Measured: volume 11.38 Å³/atom (diffraction)."], "notes_on_the_results": {"notes": ["DFT reaches this structure both by itself and after a learned potential has taken the relaxation's first steps. No distortion of lower symmetry was looked for, except any that an order of spins or orbitals brings, so the crystal may be unstable against one.", "Through its 8 H, Na shares faces with 2 Mg, edges with 4 Na and 4 Mg, and corners with 6 Na and 2 Mg. Through its 6 H, Mg shares faces with 2 Na, edges with 4 Na, and corners with 2 Na and 6 Mg (Mg–H–Mg 153 to 154°).", "Another structure of this formula, one built by analogy in space group R-3c, lies 3 meV per atom above the crystal, which counts as a tie, and has nearly the same volume.", "The relaxed crystal is itself among the listed phases, one from the Materials Project, and the Materials Project or the COD lists a sample in its space group.", "No moments survive from a start with parallel spins.", "The band gap is direct, at Γ."]}, "run_times": {"relaxation_and_ground_state": ["r²SCAN single point, 3 runs (20 atoms): from 10 s (36 k-points, spin-polarised) to 12 s (200 k-points) on 4 vCPUs (AMD EPYC), summing to 32 s.", "r²SCAN relaxation, 2 runs (20 atoms, 36 k-points): 11 s (5 steps) and 11 s (6 steps) on 4 vCPUs (AMD EPYC).", "r²SCAN single point with band energies (20 atoms, 36 k-points, bands at 72 k-points): 5 s on 16 vCPUs (AMD EPYC).", "r²SCAN single point with band energies (20 atoms, 36 k-points, bands at 4 k-points): 6 s on 4 vCPUs (AMD EPYC).", "Together these used 5.3 vCPU-minutes."]}}